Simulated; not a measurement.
{"formula": "Mn4ZnC2P", "space_group": "P-6m2", "property": "magnetocrystalline anisotropy and orbital moments", "method": {"name": "r²SCAN with spin–orbit coupling, in the projected form, by second variation, summed by tetrahedra", "program": "dft", "known_error": "On 20 ferromagnetic metals in our tests, given their measured structures and orders, it had the measured easy direction for 16 and the anisotropy constant within a factor of two for 10, but another order can reverse its sign. r²SCAN has no unique form for spins that can tilt. On 60 random magnets with small cells, in the DFT code but with smearing, older PAW data and coarser k-meshes, the spin–orbit part in its multicollinear form, which we trust less, differed from the projected form's by a median of 21%, and had the other sign for 6. In the projected form, second variation came within 10% of self-consistent runs for 56 of the 58 of those that had both."}, "notes": ["The anisotropy is for 0 K, and includes the dipolar energy. We haven't tested the orbital moments against measurements.", "The remaining notes are on the crystal's structure and ground state.", "r²SCAN can give a metal moments that are too large, or that the real one lacks, and can choose the wrong order."], "structure": {"cell": {"a": 2.972, "c": 11.487}, "sites": [["Mn", "2g", 0, 0, 0.3604], ["Mn", "2h", "1/3", "2/3", 0.181], ["Zn", "1a", 0, 0, 0], ["C", "2i", "2/3", "1/3", 0.2581], ["P", "1d", "1/3", "2/3", 0.5]], "relaxed_in": "r²SCAN", "starting_structure": "a calculated one from the Open Quantum Materials Database"}, "values": {"anisotropy_constant_MJ_per_m3": -1.11, "anisotropy_energy_meV_per_magnetic_atom": -0.15, "easy_plane_at_right_angles_to": "c", "direction_is_clear_of_the_k_point_error": true, "spin_magnetisation_T": 0.1, "orbital_moments_μB": {"spins along c": {"Mn1": 0.007, "Mn2": 0.009}, "spins along a": {"Mn1": 0.007, "Mn2": 0.01}}}, "ground_state": {"method": "r²SCAN", "program": "dft", "energy_above_hull_meV_per_atom": 123, "magnetic_order": "ferrimagnetic"}, "notes_on_the_results": {"notes": ["In the calculated order, spins are opposed in all of the Mn1–Mn2 pairs at 2.68 Å and in none of the Mn1–Mn1 pairs at 2.97 Å. An element's sites are numbered as they come in the structure. The real crystal's pattern can be another.", "Spin–orbit coupling is added to the collinear state by second variation. In r²SCAN the spin moments within atomic spheres are Mn1 2.28, Mn2 −1.98, Zn 0.08, C 0.07, P −0.07 μB.", "The spins lie in the plane at right angles to c. Along c they cost 0.152 meV per magnetic atom more, so K = −1.11 MJ/m³, to within about 0.05 from the k-points and how they are summed.", "In meV per magnetic atom, the energy along a less that along c is made of −0.072 from spin–orbit coupling in second variation with smearing, +0.001 from removing the smearing and −0.080 from the dipolar fields between the atoms (without a sample's shape). Half the change in each element's spin–orbit energy is Mn −0.069, Zn −0.003, C +0.000, P −0.001. That splits what two elements cause together equally between them, and would add up to the first part if second order were exact.", "Orbital moments are means over a site's atoms, projected on orthogonalised (Löwdin) atomic orbitals, in second variation, and positive where parallel to the atom's spin.", "The anisotropy field 2|K|/M would be 28.2 T, but no field, magnetic hardness or energy product is given as a value where μ₀M is under 0.2 T.", "The dipolar part is summed over the spin density of the run without spin–orbit coupling. It leaves out each atom's field on itself, taking an atom to be all the points that lie nearest to it. With touching spheres as the atoms, it would be −0.077 meV per magnetic atom, in place of −0.080.", "In its projected form, r²SCAN sees the spin density only along the direction that is being tested, so a tilt of the spins away from that direction has no exchange field.", "The finest k-mesh has 4,704 points. The directions' energies are summed on it by tetrahedra, which have no smearing but converge more slowly with the k-mesh. The density, the spin and orbital moments and the elements' shares have a Gaussian smearing of 0.1 eV. The PAW data and the cutoff, of 528 eV, are the defaults of the DFT code."]}, "run_times": {"this_property": ["r²SCAN single point (8 atoms, 588 k-points, spin-polarised): 18 s on 4 vCPUs (Intel Xeon).", "NumPy and SciPy, dipolar sum over the spin density: 3 s on 4 vCPUs (Intel Xeon).", "r²SCAN single point with force-theorem magnetic anisotropy, continued from the converged state (8 atoms, 588 k-points, 4,704-point k-mesh for the non-self-consistent bands, spin-polarised): 2.0 min on 4 vCPUs (Intel Xeon).", "Together these used 9.3 vCPU-minutes."]}}